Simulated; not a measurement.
{"formula": "Rb2NbCl6", "space_group": "I4/mmm", "property": "orbital make-up of the electronic states", "method": {"name": "r²SCAN+rVV10, with Löwdin's projections of the states", "program": "our DFT code", "known_error": "In our tests on 61 crystals, our DFT code and VASP agreed within 0.05 eV on a centre and 1 point on a share nine times in ten, but another choice of orbitals often changes a share by 10 to 60% of itself, and typically moves a centre by 0.1 eV, or by 0.3 for an early metal's d and 0.7 for a metal's p."}, "notes": ["Our DFT code projects the states on free atoms' orbitals, made orthogonal by Löwdin's method, and our own script averages over energy, so counts and shares are approximate.", "A shell's centre is the mean energy of the middle 80% of its filled states, over all its element's atoms, and its marks are the means around their 10% and 90% points. Its count includes its share of the bonds, so a formally empty shell has one too.", "Energies are from the valence-band top, and states are counted down to −17 eV. A shell may have gaps between its marks, so its centre is a mean and needn't be a level. Weight in a distant band can pull a mark far out, and the centre too.", "The shares of the highest filled and the lowest empty state are means over any states that are degenerate with them. Those within 0.3 eV can differ, since a flatter band nearby can outweigh that state.", "The rest of the states lies in shells that aren't named, such as most elements' outer s, or in no orbital, as between the atoms. Most metals' empty p shells aren't projected on, so their neighbours' counts and shares take in part of that weight.", "These states are calculated without spin–orbit coupling, which would split Rb 4p.", "The remaining notes are on the crystal's structure and ground state.", "Without a U, the gap in r²SCAN+rVV10 of a compound with moments on an open d shell can be several times too narrow.", "r²SCAN+rVV10 can choose the wrong magnetic order, or give one to a crystal that really has none."], "structure": {"cell": {"a": 7.217, "c": 9.487}, "sites": [["Rb", "4d", 0, 0.5, 0.25], ["Nb", "2a", 0, 0, 0], ["Cl", "4e", 0, 0, 0.2507], ["Cl", "8h", 0.2393, 0.2393, 0]], "relaxed_in": "r²SCAN+rVV10", "starting_structure": "a calculated one from the Materials Project"}, "values": {"filled_shells": {"Rb 4p": {"electrons_per_atom": 6.0, "centre_eV": -10.84, "lower_mark_eV": -10.9, "upper_mark_eV": -10.8}, "Nb 4d": {"electrons_per_atom": 3.5, "centre_eV": null, "lower_mark_eV": null, "upper_mark_eV": 0.0}, "Cl 3p": {"electrons_per_atom": 5.5, "centre_eV": -3.77, "lower_mark_eV": -5.2, "upper_mark_eV": -2.7}}, "shares_within_0.3_eV_of_the_valence_band_top_percent": {"Nb 4d": 69, "Cl 3p": 27, "the rest": 4}, "shares_within_0.3_eV_of_the_conduction_band_bottom_percent": {"Nb 4d": 73, "Cl 3p": 22, "the rest": 5}, "shares_of_the_highest_filled_state_percent": {"Nb 4d": 68, "Cl 3p": 29, "the rest": 3}, "shares_of_the_lowest_empty_state_percent": {"Nb 4d": 75, "Cl 3p": 18, "the rest": 7}}, "ground_state": {"method": "r²SCAN+rVV10", "program": "our DFT code", "energy_above_hull_meV_per_atom": 0, "magnetic_order": "antiferromagnetic"}, "notes_on_the_results": {"notes": ["Part of Nb 4d lies far down, among the s bands, which pull its lower mark down to −11.6 eV, and can pull its centre too, which comes out at −4.44 eV, so neither is given as a value.", "The highest energy at which Rb 4p holds most of the states is −10.77 eV, and the next band begins 4.80 eV above that."]}, "run_times": {"this_property": ["Our DFT code, r²SCAN+rVV10 single point with density of states (18 atoms, 75 k-points, 384-point k-mesh for the density of states, spin-polarised): 43 s on 16 vCPUs (AMD EPYC)."]}}